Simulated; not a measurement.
{"formula": "SrSi2O5", "space_group": "Cmce", "property": "core-level binding energy in X-ray photoemission", "of": {"line": "Si 2p3/2"}, "method": {"name": "HSE06 without the valence electrons' spin–orbit coupling, with a core electron taken out of one atom in a supercell of 96 atoms, and the valence electrons relaxed (ΔSCF)", "program": "dft", "known_error": "In our tests without moments, this calculation in HSE06 missed 25 measured lines of B to Ti by 0.45 eV on average, mostly on the low side."}, "notes": ["The hole leaves the supercell charged. The DFT code adds 0.59 eV for its periodic images, with the electrons' permittivity of 3.1 to 3.3 that it gives in r²SCAN.", "Counted from the valence band's top, an energy tells as much of that top as of the atom's charge, and a spectrum that is counted from the Fermi level would lie higher.", "The sites of Si are numbered as the structure lists them, and a value without a site is the mean over its atoms.", "The energies are the calculation's own, with no measured line to set their scale. In the supercell, the DFT code's search for a lower state of the electrons was off. Satellites, vibrations and surfaces are left out.", "The remaining notes are on the crystal's structure and ground state.", "The gap in r²SCAN is typically 20 to 30% too narrow, by our tests."], "caution": "The crystal's structure or ground state is in some doubt; see the notes after the results.", "values": {"binding_energy_from_the_valence_band_top_eV": 99.61, "binding_energy_from_the_valence_band_top_by_site_eV": {"Si1": 99.45, "Si2": 99.76}, "counted_from": "the valence band's top"}, "structure": {"cell": {"a": 5.242, "b": 9.29, "c": 13.467}, "sites": [["Sr", "8f", 0, 0.1591, 0.0836], ["Si", "8f", 0, 0.008, 0.6381], ["Si", "8f", 0, 0.1764, 0.8172], ["O", "8e", 0.25, 0.2515, 0.25], ["O", "8f", 0, 0.0144, 0.7569], ["O", "8f", 0, 0.1626, 0.3977], ["O", "16g", 0.2455, 0.0924, 0.9066]], "relaxed_in": "r²SCAN", "starting_structure": "a measured one from the Crystallography Open Database"}, "ground_state": {"method": "r²SCAN", "program": "dft", "energy_above_hull_meV_per_atom": 117, "magnetic_order": "none"}, "notes_on_the_results": {"notes": ["The same calculation in plain r²SCAN gives a mean of 102.16 eV. Part of that difference is the core's own, and alike in all of the element's crystals.", "The remaining notes are on the crystal's structure and ground state.", "Learned potentials relaxed some other structures of this formula and put them higher, and DFT didn't calculate them, so one may still be lower."]}, "run_times": {"this_property": ["HSE06 single point (32 atoms, 12 k-points): 17 s on 16 vCPUs (AMD EPYC).", "r²SCAN DFPT permittivity and Born charges with their ground state (32 atoms, 30 k-points, further k-points of its own for the field's response): 21 s on 16 vCPUs (AMD EPYC).", "pydefect, image-charge correction: 2 s on 4 vCPUs (AMD EPYC).", "HSE06 ΔSCF core-level binding energy from a ground state and a spin-polarised core-hole run, 2 runs (96 atoms, 4 k-points): 28 to 31 min each on 16 vCPUs (AMD EPYC).", "r²SCAN single point (32 atoms, 12 k-points): 9 s on 4 vCPUs (AMD EPYC).", "r²SCAN ΔSCF core-level binding energy from a ground state and a spin-polarised core-hole run, 2 runs (96 atoms, 4 k-points): 57 to 66 s each on 16 vCPUs (AMD EPYC).", "Together these used 16 vCPU-hours."]}}